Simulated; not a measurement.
{"formula": "Ca2Ta2O7", "space_group": "C2/m", "property": "point defect", "of": {"defect": "interstitial H"}, "method": {"name": "HSE06 supercell at one k-point, with the atoms held where r²SCAN left them after a search in PBEsol, and corrected for its size", "program": "VASP 6.6.1, with our DFT code for the band gap and the permittivities, and pydefect 0.10.1 for the correction", "known_error": "Hydrogen's levels were 0.09 eV from measured ones on average in eight semiconductors, though in wide gaps it came out deep where a shallow state is also seen."}, "notes": ["Charges from +1 to −1 were calculated, in a supercell of 66 atoms whose images lie 9.7 Å apart. There, at one mean-value k-point, away from Γ, VASP relaxed ten defect structures with PBEsol, and then, with r²SCAN, the best at each charge that the defect held. A relaxation stops, often at its first step in the second functional, once it is predicted to gain under 4 meV more in the first or 8 meV in the second, and that gain is counted. One that runs out of steps may have up to 50 meV left. The size correction (after Kumagai and Oba) uses a static permittivity of 6.7 to 14.2 by axis.", "Only its likeliest places were calculated, so a lower one may have been missed. Only the nearest neighbours are listed, so longer bonds may be left out.", "In such a compound of Ta, HSE06's gap may be too wide as well as too narrow, and the levels' depths err with it.", "The remaining notes are on the crystal's structure and ground state.", "In a wide-gap oxide of Ti, V, Nb, Ta, Mo or W, the gap in r²SCAN is typically 0 to 15% below the measured edge of absorption, by our tests."], "caution": "The crystal's structure or ground state is in some doubt; see the notes after the results.", "structure": {"cell": {"a": 6.709, "b": 9.698, "c": 5.514, "beta": 100.68}, "sites": [["Ca", "4g", 0, 0.3122, 0], ["Ta", "4i", 0.255, 0, 0.3906], ["O", "2c", 0, 0, 0.5], ["O", "4i", 0.4345, 0, 0.707], ["O", "8j", 0.2265, 0.1588, 0.2055]], "relaxed_in": "r²SCAN", "starting_structure": "a calculated one from the Alexandria database"}, "values": {"host_band_gap_eV": 6.25, "stable_charges": [1, -1], "transition_levels": [{"charges": "+1/-1", "above_valence_band_eV": 4.39, "below_conduction_band_eV": 1.86}]}, "ground_state": {"method": "r²SCAN", "program": "our DFT code", "energy_above_hull_meV_per_atom": 58, "magnetic_order": "none"}, "notes_on_the_results": {"notes": ["VASP then ran HSE06 on three of the defect's structures and on the perfect cell, with the atoms held. Those are the states that were stable in r²SCAN or might become so, and the hybrid hasn't tested any other charge. The valence-band top is the perfect cell's highest level, moved by r²SCAN's step from its k-point to the true top, and the gap of 6.2 eV is HSE06's by our DFT code. These values leave out spin–orbit coupling, which narrows the ground state's gap by 0.05 eV.", "As the Fermi level rises through the gap, the defect's charge goes from +1 to −1. (+1/−1) lies 4.39 eV above the valence-band top and 1.86 eV below the conduction-band bottom. It takes more than one electron at once (negative U), and there the charge 0 lies 0.48 eV higher.", "Counting from the valence-band top, the study from r²SCAN's energies, in the same gap, has (+1/−1) at 4.23 eV.", "At a charge of +1, it has 1 O at 1.01 Å. At a charge of −1, it has 1 Ta at 1.93 Å, and one O atom has moved 0.8 Å away from it.", "The remaining notes are on the crystal's structure and ground state.", "The crystal lies 58 meV per atom above another structure of this formula, one built by analogy with a form of Ca₂Nb₂O₇, in space group P2_1.", "Another structure of this formula, a measured one (COD 1001177) in space group Fd-3m, lies 42 meV per atom below the crystal."]}, "run_times": {"this_property": ["Our DFT code, r²SCAN single point (11 atoms, 60 k-points): 6 s on 4 vCPUs (AMD EPYC).", "Our DFT code, HSE06 single point with band energies (11 atoms, 30 k-points, bands at 7 k-points): 57 s on 16 vCPUs (AMD EPYC).", "Our DFT code, r²SCAN single point with band energies (11 atoms, 135 k-points, bands at 4 k-points): 7 s on 4 vCPUs (AMD EPYC).", "Our DFT code, r²SCAN DFPT Γ-point phonons, permittivity and Born charges with their ground state (11 atoms, 60 k-points, further k-points of its own for the field's response): 20 s on 16 vCPUs (AMD EPYC).", "pydefect, finite-size charge corrections, 12 runs: 2 to 3 s each on 4 vCPUs (AMD EPYC), summing to 33 s.", "Its runs, timed or not, include those on the perfect crystal, and the semilocal search for the defect's structures."]}}